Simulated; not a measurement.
{"formula": "KCe2NbO6", "space_group": "C2/m", "property": "electric field gradients and quadrupole couplings", "method": {"name": "r²SCAN+U (U = 1 eV on Ce)", "program": "dft", "known_error": "In our tests on 74 crystals, none a known magnet or with a U, 83 quadrupole couplings lay typically 10% from the measured ones, but small ones can be far off, and in four salts with nearly degenerate d orbitals Fe's Mössbauer splittings were mostly 1.6 to 3 times too large."}, "notes": ["The gradients are for atoms at rest. Vzz is the tensor's principal value of largest size. A coupling is the size of eQVzz/h, for the isotope's tabulated quadrupole moment Q (Stone, IAEA, INDC(NDS)-0833, 2021). A site's number counts its element's sites in the structure's order.", "Spin–orbit coupling is left out, which can move the gradients at and beside Ce. In our tests it moved some heavy elements' by next to nothing, and Bi's in Bi₂Se₃ by over half.", "The gradients are those of the magnetic state, whose order, uneven filling of the orbitals or slight distortion can give a site a gradient or an asymmetry that the structure's symmetry forbids. Where it makes a site's atoms differ, the largest is given. An NQR line leaves out the hyperfine field of that order, which would split it.", "The remaining notes are on the crystal's structure and ground state.", "In our tests on UO₂, CeO₂ and CeF₃, the gap in r²SCAN+U was about 1 to 3 eV too narrow (against the measured gaps in Chen and Kaltsoyannis, J. Phys. Chem. C 126, 11426, 2022; Lukens et al., Chemical Science, 2023; and Itoh et al., Journal of Luminescence, 2009).", "r²SCAN+U can choose the wrong magnetic order, or give one to a crystal that really has none."], "caution": "Some of these results are doubtful; see the notes after them.", "structure": {"cell": {"a": 12.633, "b": 5.743, "c": 8.832, "beta": 105.78}, "sites": [["K", "4i", 0.1151, 0, 0.4807], ["Ce", "4i", 0.1294, 0, 0.9286], ["Ce", "4i", 0.4103, 0, 0.7935], ["Nb", "4i", 0.3414, 0, 0.2975], ["O", "4g", 0, 0.2511, 0], ["O", "4i", 0.3239, 0, 0.4971], ["O", "8j", 0.0477, 0.2688, 0.7067], ["O", "8j", 0.237, 0.2323, 0.1694]], "relaxed_in": "r²SCAN+U (U = 1 eV on Ce)", "starting_structure": "a guess, made by putting other elements into another crystal's structure, and relaxing or resizing it with learned potentials"}, "values": {"sites": {"K": {"Vzz_1e21_V_per_m2": 2.14, "asymmetry": 0.57, "isotope": "39K", "quadrupole_coupling_size_MHz": 3.12, "highest_NQR_line_MHz": 1.64}, "Ce1": {"Vzz_1e21_V_per_m2": null}, "Ce2": {"Vzz_1e21_V_per_m2": null}, "Nb": {"Vzz_1e21_V_per_m2": 8.76, "asymmetry": 0.04, "Vzz_axis": "towards a neighbouring O", "isotope": "93Nb", "quadrupole_coupling_size_MHz": 67.7, "highest_NQR_line_MHz": 11.3}, "O1": {"Vzz_1e21_V_per_m2": -0.56, "asymmetry": 0.93, "isotope": "17O", "quadrupole_coupling_size_MHz": 0.347, "highest_NQR_line_MHz": 0.093}, "O2": {"Vzz_1e21_V_per_m2": -1.19, "asymmetry": 0.75, "isotope": "17O", "quadrupole_coupling_size_MHz": 0.735, "highest_NQR_line_MHz": 0.203}, "O3": {"Vzz_1e21_V_per_m2": 2.39, "asymmetry": 0.46, "isotope": "17O", "quadrupole_coupling_size_MHz": 1.48, "highest_NQR_line_MHz": 0.427}, "O4": {"Vzz_1e21_V_per_m2": -2.12, "asymmetry": 0.89, "isotope": "17O", "quadrupole_coupling_size_MHz": 1.31, "highest_NQR_line_MHz": 0.354}}}, "ground_state": {"method": "r²SCAN+U", "program": "dft", "energy_above_hull_meV_per_atom": 0, "magnetic_order": "antiferromagnetic", "kind_of_order_is_decided_in_this_method": false}, "notes_on_the_results": {"notes": ["In 10²¹ V/m², Vzz comes out as +3.15 (asymmetry 0.43) at Ce1 and +5.31 (asymmetry 0.48) at Ce2. That isn't given as a value, since the f shell may be partly filled, and this calculation can't be relied on for which of its orbitals are filled.", "By Löwdin's projections, Nb's d orbitals hold 3.16 electrons, and dxy + dx²−y² − (dxz + dyz)/2 − dz² is −0.12, with z along the axis of Vzz. These counts move charge from anions to cations, so they compare only between sites with like neighbours, and to about 0.03 electron. A positive imbalance makes Vzz more positive, but uneven p orbitals, which aren't counted, often outweigh it.", "Where the asymmetry is near 1, Vzz's sign and axis say little.", "The remaining notes are on the crystal's structure and ground state.", "The magnetic order is undecided, since the lowest states are too close to rank with confidence.", "The gap depends on the order: in r²SCAN+U and on the same k-points, another state, with a net moment of 1.0 μB per formula unit, has a gap that is 0.06 eV narrower.", "The electrons with a U may settle in several states, and this is the lowest that a search found in this cell."]}, "run_times": {"this_property": ["r²SCAN+U single point with electric field gradients (20 atoms, 144 k-points, spin-polarised): 3.5 min on 16 vCPUs (Intel Xeon).", "r²SCAN+U single point (20 atoms, 144 k-points, spin-polarised): 5.3 min on 16 vCPUs (Intel Xeon).", "Together these used 2.4 vCPU-hours."]}}